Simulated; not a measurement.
{"formula": "YF3", "space_group": "Pnma", "property": "point defect", "of": {"defect": "interstitial H"}, "method": {"name": "r²SCAN supercell at one k-point, searched from several starting structures in PBEsol, corrected for its size, and set against HSE06's band edges, with the energies of the states that are stable or nearly so from a larger supercell of 192 atoms", "program": "VASP 6.6.1, with our DFT code for the band edges and the permittivity, and pydefect 0.10.1 for the correction", "known_error": "Hydrogen's levels were 0.07 eV from measured ones on average in eight semiconductors, though in wide gaps it came out deep where a shallow state is also seen; formation energies were 0.5 eV off for Schottky and Frenkel pairs, nearly all in halides, and a like calculation of neutral oxygen vacancies was 0.8 eV off; those tests had no larger supercell."}, "notes": ["Charges from +1 to −1 were calculated, in a supercell of 96 atoms whose images lie 10.3 Å apart. There, at one mean-value k-point, away from Γ, VASP relaxed 23 defect structures with PBEsol, and then, with r²SCAN, the best at each charge that the defect held. A relaxation stops, often at its first step in the second functional, once it is predicted to gain under 4 meV more in the first or 8 meV in the second, and that gain is counted. One that runs out of steps may have up to 50 meV left. The size correction (after Kumagai and Oba) uses a static permittivity of 9.2 to 14.1 by axis.", "Only its likeliest places were calculated, so a lower one may have been missed. Only the nearest neighbours are listed, so longer bonds may be left out. HSE06 often makes so wide a gap too narrow, by a few tenths of an eV or, in the widest, by over 2 eV, so levels may lie further from one edge or both than is given, and one just inside the true gap may be missed. The edges' error also passes into the formation energies of charged states, and of those with a shallow or localised carrier.", "The remaining notes are on the crystal's structure and ground state.", "The gap of a halide in r²SCAN is typically 25 to 35% too narrow, by our tests."], "values": {"host_band_gap_eV": 10.26, "stable_charges": [1, -1], "transition_levels": [{"charges": "+1/-1", "above_valence_band_eV": 6.53, "below_conduction_band_eV": 3.73}], "formation_energy_with_fermi_level_at_valence_band_top_eV": {"+1": -3.25, "0": 4.05, "-1": 9.8}, "formation_energy_with_fermi_level_in_mid_gap_eV": 1.88, "growth_for_these_energies": {"favours_the_defect": "most", "chemical_potentials_from_elements_at_0_K_eV": {"H": -0.71}, "in_equilibrium_with": ["H₂ gas at 1000 K and 1 bar"]}}, "structure": {"cell": {"a": 6.378, "b": 6.862, "c": 4.375}, "sites": [["Y", "4c", 0.1311, 0.25, 0.0621], ["F", "4c", 0.4775, 0.25, 0.912], ["F", "8d", 0.1653, 0.5632, 0.8798]], "relaxed_in": "r²SCAN", "starting_structure": "a measured one from the Crystallography Open Database"}, "ground_state": {"method": "r²SCAN", "program": "our DFT code", "energy_above_hull_meV_per_atom": 0, "magnetic_order": "none"}, "notes_on_the_results": {"notes": ["Aligned by the mean electrostatic potential, HSE06's valence-band top lies 1.10 eV below r²SCAN's, and its conduction-band bottom 0.48 eV above r²SCAN's, whose gap is 8.68 eV with the supercell's settings. Unless it is said below, a deep level stays put while those edges move, so its depth changes by that edge's shift.", "With r²SCAN, VASP also relaxed the states that are stable or nearly so in a larger supercell, of 192 atoms whose images lie 13.7 Å apart, and corrected them likewise. That changed their energies by −0.02 eV at +1, +0.01 eV at 0 and +0.03 eV at −1. The results include those changes, while the structures and any other state's energy are the first cell's. Counting from the valence-band top, the first cell alone gave (+1/−1) at 6.50 eV.", "The level (+1/−1) takes more than one electron at once (negative U), and there the charge 0 lies 0.78 eV higher.", "At a charge of +1, it has 2 F at 1.10 to 1.21 Å. At a charge of −1, it has 2 Y at 1.98 to 2.05 Å and 4 F at 2.10 to 2.27 Å.", "H₂ is taken as no richer than at 1000 K and 1 bar, and all else is at 0 K. Steam and hydrogen's other gaseous compounds are counted only as solids at 0 K, so in a crystal that hydrogen reduces easily the true formation energy is higher. With the Fermi level less than 3.25 eV above the valence-band top, or less than 0.46 eV below the conduction-band bottom, its energy is below zero, so it would form until it had pushed the Fermi level back."]}, "run_times": {"this_property": ["Our DFT code, r²SCAN single point (16 atoms, 48 k-points): 14 s on 4 vCPUs (Intel Xeon).", "Our DFT code, HSE06 single point with band energies (16 atoms, 45 k-points, bands at 8 k-points): 62 s on 16 vCPUs (AMD EPYC).", "Our DFT code, r²SCAN single point with band energies (16 atoms, 108 k-points, bands at 4 k-points): 7 s on 4 vCPUs (AMD EPYC).", "Our DFT code, r²SCAN DFPT Γ-point phonons, permittivity and Born charges with their ground state (16 atoms, 48 k-points, further k-points of its own for the field's response): 24 s on 16 vCPUs (AMD EPYC).", "pydefect, finite-size charge corrections, 24 runs: 2 to 3 s each on 4 vCPUs, summing to 51 s.", "Its runs, timed or not, include those on the perfect crystal, and any on an element, but not those behind its hull of competing phases."]}}